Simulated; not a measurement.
{"formula": "CsAgH2", "space_group": "I-42d", "property": "lattice thermal conductivity", "of": {"temperature_K": 600}, "method": {"name": "the phonons' Boltzmann equation with three-phonon, four-phonon and isotope scattering, and wave-like tunnelling between branches, on forces from r²SCAN", "program": "The DFT code, phono3py 4.13 and FourPhonon 1.3, with our own scripts for the force constants", "known_error": "In our tests near 300 K, some in PBEsol, crystals that were too anharmonic for this method or had imaginary modes came out at 0.3 to 4 times the measured value."}, "notes": ["The crystal is taken as perfectly ordered, and any mixing of its elements on one kind of site, as in a solid solution, would usually lower the conductivity, and greatly if their masses differ widely.", "Wavevectors q are in the reciprocal axes of the conventional cell.", "The remaining notes are on the crystal's structure and ground state.", "The gap in r²SCAN is typically 20 to 30% too narrow, by our tests."], "caution": "Some of these results are doubtful; see the notes after them.", "structure": {"cell": {"a": 6.052, "c": 8.541}, "sites": [["Cs", "4a", 0, 0, 0], ["Ag", "4b", 0, 0, 0.5], ["H", "8d", 0.4803, 0.25, 0.125]], "relaxed_in": "r²SCAN", "starting_structure": "a calculated one from the Alexandria database"}, "values": {"conductivity_W_per_m_K": null}, "ground_state": {"method": "r²SCAN", "program": "dft", "energy_above_hull_meV_per_atom": 10, "magnetic_order": "none"}, "notes_on_the_results": {"notes": ["The conductivity isn't settled, since in displacements as large as thermal motion's at 600 K the cubic forces are 51.8% of the harmonic ones, and we trust force constants of the lattice at rest only up to 30%. The fitted force constants give no imaginary phonon.", "Its phonons' widths are on average 100.0% of their frequencies, counting none as over 100%, where we trust this perturbation theory only up to 8%. The solution itself came to 0.07 W/(m K), as a mean over directions. That and the figures below may be far off, and count as no values. In our tests, crystals that were too anharmonic mostly came out at 0.4 to 0.9 times their measured conductivities, but CuI at 4 times. The force constants were fitted to the forces in 140 randomly displaced supercells, with Born charges found by perturbation theory with r²SCAN.", "By direction, the solution came to 0.07 W/(m K) in the plane of a and b, and 0.07 along c.", "The heat capacity is 1.88 MJ/(m³ K). In displacements as large as classical thermal motion's, the cubic forces are 52% of the harmonic ones. The strongest bonds set that figure, which says little of a loosely held atom. Over all the modes, most of which carry little heat, the phonons' widths are on average 100.0% of their frequencies. Four-phonon collisions make 89% of the scattering of those that carry the heat.", "Half of the heat is carried by phonons below 48 cm⁻¹, and nine tenths below 320, in a spectrum that reaches 1480 and whose widest gap runs from 473 to 1351. Half is carried by free paths of over 0.02 nm, in modes that hold 8.5% of the heat capacity. Half is carried by phonons that are faster than 1.3 km/s, and half by those that live longer than 0.02 ps. These medians follow whichever modes still carry the heat, so more scattering can raise them.", "By frequency, in steps of 50 cm⁻¹ from zero, the shares of the heat are 53, 23, 2, 3, 4, 3, 5 and 3%, with 3% above 400. By branch, counted from the lowest at each wavevector, the first 6 carry 23, 13, 16, 6, 8 and 2%, and the other 18 together 32%.", "These are the 8 modes with the largest shares of the heat on this mesh of 1,134 wavevectors, each with its number of equivalent wavevectors, its frequency, speed and lifetime, and their joint share: branch 3 at q = (1/9, 0, 0), ×4, 19 cm⁻¹, 3.0 km/s, 0.04 ps, 1.8%; branch 3 at q = (1/9, 0, 1/7), ×8, 28 cm⁻¹, 3.4 km/s, 0.02 ps, 1.3%; branch 3 at q = (1/9, 1/9, 0), ×4, 23 cm⁻¹, 2.6 km/s, 0.05 ps, 1.3%; branch 1 at q = (1/3, 2/9, 2/7), ×16, 27 cm⁻¹, 1.4 km/s, 0.06 ps, 1.2%; branch 3 at q = (2/9, 1/9, 0), ×8, 37 cm⁻¹, 2.5 km/s, 0.03 ps, 1.0%; branch 3 at q = (0, 0, 1/7), ×2, 14 cm⁻¹, 2.6 km/s, 0.08 ps, 1.0%; branch 1 at q = (2/9, 1/9, 1/7), ×16, 21 cm⁻¹, 1.8 km/s, 0.02 ps, 0.8%; branch 2 at q = (5/9, 4/9, 1/7), ×8, 24 cm⁻¹, 1.3 km/s, 0.08 ps, 0.7%. The modes nearest Γ also stand for the longer waves that the mesh misses, so their shares, and those of the lowest frequencies, depend on the mesh. The four-phonon rates are sampled at random, so the lifetime and share of a mode that is scattered mostly that way can be far off.", "It would be 81% higher without four-phonon scattering, the same with one isotope of each element, and the same by relaxation times. Tunnelling between modes gives 94% of it, or 0.06 W/(m K), which is left out of the shares of the heat above. In grains of 100 nm, whose walls scatter every phonon, it is 0.07 W/(m K), or 100% as much. That includes 0.06 W/(m K) of tunnelling, which was calculated again with the walls' scattering added to the modes' widths. Of the heat in those grains, tunnelling aside, half is carried below 48 cm⁻¹ and nine tenths below 320, and the lowest three branches carry 51%. With tunnelling, the conductivity within such a grain is 0.07 W/(m K) along a, 0.07 along b and 0.07 along c. Tunnelling isn't calculated again for the mean values without four-phonon scattering and with one isotope of each element, but is held at 0.06 W/(m K).", "By the fitted force constants, the lowest optical mode at Γ is 20 cm⁻¹, with 85% of its kinetic energy on H and 12% on Ag; and the lowest mode of the waves that double the cell, at the zone-boundary point q = (0, 0, 1), is 16 cm⁻¹, moving the atoms mostly perpendicular to c, with 76% of its kinetic energy on Cs and 22% on Ag. Under 40 cm⁻¹ the fit can be off by tens of cm⁻¹, and can hide a weak instability. A mode can be low because its atoms are heavy, so these shares needn't show which atom is held most loosely.", "At 600 K its phonons are strongly damped. Heat then also shifts their frequencies, which is left out, and can change the value by a third or more. Hydrogen's zero-point motion is large, and its effect on the force constants is left out. In our test, r²SCAN gave LiH 1.5 times its measured conductivity, and NaH 3 times a pressed pellet's.", "In its harmonic spectrum, by frozen waves, a mode at Γ or on the zone's boundary is too soft, beside the calculation's noise, to be sure of its frequency or that it's real.", "The remaining notes are on the crystal's structure and ground state.", "Another structure of this formula, one from our own calculations in space group C2/c, lies 9 meV per atom below the crystal."]}, "run_times": {"this_property": ["Drawing of randomly displaced supercells: 2 s on 4 vCPUs (AMD EPYC).", "r²SCAN single point, 42 runs: from 5 s (40 atoms, 9 k-points) to 21 s (40 atoms, 12 k-points) on 16 vCPUs, summing to 8.1 min.", "r²SCAN single point, 102 runs: from 13 s (24 atoms, 12 k-points) to 44 s (40 atoms, 2×2×2 k-mesh) on 4 vCPUs (Intel Xeon), summing to 42 min.", "r²SCAN DFPT permittivity and Born charges with their ground state (8 atoms, 5×5×5 k-mesh, further k-points of its own for the field's response): 14 s on 16 vCPUs (Intel Xeon).", "phono3py and FourPhonon, phonon Boltzmann transport with three-phonon scattering and randomly sampled four-phonon processes, after a fit of force constants to given forces (8 atoms, 1,134 three-phonon q-points): 3.0 min on 16 vCPUs (AMD EPYC).", "Together these used 5.9 vCPU-hours."]}}